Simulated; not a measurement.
{"formula": "YPdCuSi2", "space_group": "I-4m2", "property": "electric field gradients and quadrupole couplings", "method": {"name": "r²SCAN", "program": "our DFT code", "known_error": "In our tests on 74 crystals, 83 quadrupole couplings of various elements lay typically 10% from the measured ones, and within 25% four times in five, though small ones can be far off."}, "notes": ["The gradients are for atoms at rest. Vzz is the tensor's principal value of largest size. A coupling is the size of eQVzz/h, for the isotope's tabulated quadrupole moment Q (Stone, IAEA, INDC(NDS)-0833, 2021).", "The gradient at Pd is what is left of large parts that cancel. In our repeats of gradients over 0.3 × 10²¹ V/m² that passed our other checks, our DFT code's and VASP's sizes differed by over a quarter at 3 of 36 sites of Pd and 12 of 55 of Pt."], "caution": "Some of these results are doubtful; see the notes after them.", "values": {"sites": {"Y": {"Vzz_1e21_V_per_m2": 1.02, "asymmetry": 0.0}, "Pd": {"Vzz_1e21_V_per_m2": -1.43, "asymmetry": 0.0, "isotope": "105Pd", "quadrupole_coupling_size_MHz": 22.8, "highest_NQR_line_MHz": 6.84}, "Cu": {"Vzz_1e21_V_per_m2": 0.08, "asymmetry": 0.0, "Vzz_axis": "along c", "isotope": "63Cu", "quadrupole_coupling_size_MHz": 0.428, "highest_NQR_line_MHz": 0.214}, "Si": {"Vzz_1e21_V_per_m2": 0.66, "asymmetry": 0.63}}}, "structure": {"cell": {"a": 4.034, "c": 10.02}, "sites": [["Y", "2a", 0, 0, 0], ["Pd", "2c", 0, 0.5, 0.25], ["Cu", "2d", 0, 0.5, 0.75], ["Si", "4e", 0, 0, 0.3835]], "relaxed_in": "r²SCAN", "starting_structure": "a calculated one from the Open Quantum Materials Database"}, "ground_state": {"method": "r²SCAN", "program": "our DFT code", "energy_above_hull_meV_per_atom": 0, "magnetic_order": "none"}, "notes_on_the_results": {"notes": ["At Cu, a coarser mesh of k-points changes the gradient by 14%.", "By Löwdin's projections, Cu's d orbitals hold 9.70 electrons, and dxy + dx²−y² − (dxz + dyz)/2 − dz² is +0.02, with z along the axis of Vzz. These counts move charge from anions to cations, so they compare only between sites with like neighbours, and to about 0.03 electron. A positive imbalance makes Vzz more positive, but uneven p orbitals, which aren't counted, often outweigh it.", "At Y, Pd and Si, a coarser mesh of k-points may change the gradient by up to a quarter, or by 0.04 × 10²¹ V/m² where it is small."]}, "run_times": {"this_property": ["Our DFT code, r²SCAN single point with electric field gradients, 2 runs (5 atoms): 19 s (2,304 k-points) and 35 s (4,800 k-points) on 4 vCPUs (AMD EPYC).", "Our DFT code, r²SCAN single point (5 atoms, 1,125 k-points): 16 s on 4 vCPUs (AMD EPYC).", "Together these used 4.7 vCPU-minutes."]}}